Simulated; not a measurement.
{"film": "NiSi2", "face": "NiSi₂(111)", "precursor": "NiCp(NO)", "co_reactants": ["SiH3N(CH3)2"], "abbreviations": {"CpH": "cyclopentadiene, C5H6", "Cp": "cyclopentadienyl, C5H5"}, "about": "A calculated cycle of thermal atomic layer deposition (ALD), in growth on one face of the film itself, so it says nothing of nucleation on another material. Its values are calculated, and use a measurement only where they say so. The precursor and the process may never have been tried, and volatility wasn't calculated. * marks an adsorbed species, (g) a gas and (s) a solid. Formulas show which atoms are joined, and no multiple bonds.", "caveat": "In rev-vdW-DF2's tests of this slab with Cl, CO and an adatom, a finer k-mesh than the energies' moved an energy of adsorption by up to 0.02 eV (2.5%), a wider cell (where the site was the same) by 0.009 eV (1.1%), and more held layers by 0.01 eV (1.2%), where the percentages are of those energies' mean size.", "series": ["Thermal ALD on NiSi₂(111) with SiH3N(CH3)2, in which the metal's precursor changes", "Thermal ALD on NiSi₂(111) from NiCp(NO), in which the co-reactant changes", "Thermal ALD from NiCp(NO) and SiH3N(CH3)2, in which the film or its face changes"], "conditions": "NiCp(NO) at 10 Pa for 2 s, then SiH3N(CH3)2 at 100 Pa for 10 s, each followed by 5 s in vacuum.", "method": {"slab": "The slab was cut from the crystal at rev-vdW-DF2's lattice (a = 5.437 Å), and is 10.9 Å thick, with its lowest 50% of atoms held and Si outermost. In rev-vdW-DF2 it had the lowest surface energy of 18 endings of 9 low-index faces that aren't polar, each in its smallest cell, at chemical potentials midway between those of the film's equilibria with its two neighbouring solids.", "dft": "Plane-wave PAW DFT in our DFT code. Each adsorbed fragment and each step was calculated alone on a slab about 11 to 14 Å wide. Learned potentials proposed poses and paths, and rev-vdW-DF2 gave the structures and the adsorbates' harmonic vibrations. r²SCAN+rVV10, optB88-vdW and RPBE are single points on those. optB88-vdW is close kin to rev-vdW-DF2, so their agreement shows little. RPBE has no dispersion, and can leave a molecule unbound on those structures, which acts as a false barrier to its landing, so its kinetics means little for bulky precursors.", "network": "The steps were listed by rule: the loss of each ligand, the scissions of small fragments, chosen transfers of H and of ligands, and the ways to volatile products. A step outside that list may be faster. A metal complex or silane that any of our cycles doses is taken only in the pose in which it lands, even where a step makes it on the face. Some have a form that is lower by 0.2 to about 2 eV, so such a step can be far too slow. A larger ligand breaks down only by the one or two routes that a rough search with the learned potential PET-MAD found easiest, and takes H in one order. That choice matters: for one Ru precursor, adding other cycles' carbon fragments cut the growth 7 to 600 times, and the precursor's own deposition thousands of times.", "rates": "Harmonic transition-state theory, on the adsorbates' own modes less a saddle's lowest, with those under 50 cm⁻¹ raised to that, and ideal gases with their full entropy. There's no tunnelling, and equivalent paths count once. Diffusion and a molecule's landing in its adsorbed state are assumed to have no barrier. An atom joins or leaves a solid, with no barrier, as a bare adatom. On a flat face a lone one usually lies well above the solid, so the last ligand may leave more easily at a real step or island. A metal atom can also do so with one of the face's O, as at a kink, and in a further run with one halogen. Either can give etching, which may or may not be real. Where DFT's layers of a compound film's own elements, or of Al or Zn, gather into islands, atoms also pass straight between those and the solids, which can speed etching as well as growth, though a step's values are a lone adatom's. Other atoms first have to leave theirs.", "simulation": "Our own mean-field rate equations, with 15 sites a nm² and nothing fitted to measurements, ran from the clean face for up to 100 cycles. Residues can go on building up for thousands, so even a growth that isn't marked as still changing may later fall, or stop. By-products never return, one with a metal, Si or B but no C or H leaves no faster than its vapour pressure in that functional allows (where it isn't also a reactant, and the calculated solids and 100 Pa of O2 can make it up; RPBE's is often many powers of ten above the others', and can give false etching), and the face keeps its structure. In a cycle, residues stay on top and block the face, and a solid that their chemical potentials favour is only noted. The precursor was also run by itself, on the steps that all its cycles on this face share, and once more with its metal's carbides, nitrides, oxides and phosphides free to grow and one atomic layer of the film within reach. Any carbon of its own can also become graphite, with no barrier, in a third such run, and in no other. In those three its own O, and its N except on a nitride, are crowded as its other fragments are. No other solid has a surface of its own, so the model can miss the growth of an oxide that ends a real window. The cycles ended sooner only where they repeated exactly, or were very slow to integrate. Any others are marked as still changing if their deposit varied by over 5% plus 0.005 atoms a nm² in the last 30, unless they swing. A swing's mean can depend on the time steps. The metal and each calculated compound of the film's two elements can grow, with no barrier to nucleation or to mixing, though a bare metal atom reaches a compound only through its pure solid, and one atomic layer of the earlier film can react in each cycle, or in the whole of a reactant's run by itself. Many windows rest on that depth. Si or B that nothing takes up stays adsorbed, so its dose limits itself by assumption. Bare foreign adatoms that are under 1e-20 a site name no solid, unless the face also holds islands of them, or bare carbon chains.", "crowding": "A fragment's binding weakens as in DFT's layers of it, or of one with the same two or more atoms other than H, and steeply beyond the densest, which a small cell can make too sharp for a large ligand. Any other, and NH3, is raised by the layer's spreading pressure times its van der Waals footprint, and if it's volatile by at most its binding. Any attraction in DFT's layers is left out, unless single atoms gather into islands. A gas with a calculated vapour pressure counts as volatile above 1e-4 Pa, a sharp switch that can itself start or stop the growth. Only this cycle's own layers lend their curves, so another cycle on this face may crowd the same fragment differently. A molecule that may lie on top of the layer takes almost no room, so one that evaporates slowly can pile up past a layer. A metal complex's saddle is raised as its reactants are, and any other by the mean of its two sides. There are no hydrogen bonds between unlike species, so NH3 and H2O are hindered too much. In 5678 of our rev-vdW-DF2 calculations of a fragment or a saddle in a layer of another, made after this rule was chosen, the mean rise was 0.52 eV, and 0.80 eV by this rule, whose mean error was 0.50 eV (77% of the rises' mean size). 40% of those layers were of O, CO, Cl or F, and 75% on pure metals. A full layer can jam, since a step's products need their whole size in it, which can give a false lack of growth. Growth can be very sensitive to those sizes: making one residue 7% smaller cut one cycle's a hundredfold, and giving fragments that differ only in H their own sizes, in place of one, moved some onsets by over 200 K, in several functionals alike. The model also assumes that H crowds only H, that bare metal atoms crowd only each other, that a co-reactant's own O, N, halogen, Si, B, Al or Zn species crowd only each other (but for O beside a halide or oxide precursor), and that all the rest crowd each other. In DFT's layers those groups do crowd each other. The assumption stands in for a real layer's defects and for reactions on top of it, so the groups' amounts can add up to more than a real face holds. One further run has a single group. Where a layer was calculated in two cells, and its lone fragment binds more strongly in the wider one than in the narrower, that gain is left out, as is any smaller repulsion."}, "checks_against_measurements": ["This model missed our pass mark against published processes (70% of each outcome right, and temperatures within 50 K, better than guessing their median and 75% in order). So did an earlier version, whose cases guided its changes. It ran at its own doses, on flat faces, and is fitted to no case, but wasn't built blind to any. Growth counted, self-limited or not, at any temperature that the paper tried, unless one foreign solid stayed favoured. The figures are rev-vdW-DF2's. Its new cases are too few for a pass. Of 6 processes that grew the metal, it grew it in 3, but all of those are just old cases with one more dose. In 6 that grew an oxide or a nitride, it grew no metal, but nothing else either. For 7 precursors, its temperatures of decomposition were a mean 219 K from the published ones (42% of the absolute temperature; +162 K with its sign), or 120 K (23%; +40 K) if their carbon can become graphite, against 85 K for guessing their median. Many of the published ones are only upper bounds, and one is disputed. On the old cases, which are no test of the changes, it grew the metal in 19 of the 24 that did (RPBE in 4, and rev-vdW-DF2 in 2 if every adsorbate crowds every other), and wrongly in 3 of the 11 that didn't. It was off by 78 K (16%; +58 K) in 18 lowest reported temperatures of growth, against 47 K for guessing, and by 267 K (50%; +255 K) in 8 of decomposition, or 126 K (24%; +37 K) with graphite, against 86 K. Temperatures outside 50 to 650 °C count as those ends, and without graphite 9 of the 15 precursors didn't decompose below 650 °C. Most of the processes that grew the metal burn the ligands of Ru, Rh or Ir, and none confirms the model's growth from a chloride, or of a silicide or an aluminide.", "Against the tabulated enthalpies of 26 whole reactions of 12 precursors (halides, carbonyls and RuO₄), for each molecule of precursor, the mean absolute error was 1.57 eV (47% of the mean size) in rev-vdW-DF2, 1.59 (47%) in r²SCAN+rVV10, 1.94 (57%) in optB88-vdW and 1.76 (52%) in RPBE. Every one was too far uphill in every method, so the methods' spread doesn't show this error. VASP repeated three of them in all but RPBE, and was a further 0.05 to 0.36 eV uphill (2% to 13% of the error). In rev-vdW-DF2, 93 differences between them of over 0.3 eV (5.1 on average) were 15% off, and 95% had the right sign. So rev-vdW-DF2 missed our pass mark (0.5 eV and 15%). For 3 that burn two precursors' ligands, the mean absolute error was 5.53 eV (8.9% of the mean size) in rev-vdW-DF2, 4.46 (7.1%) in r²SCAN+rVV10, 5.67 (9.1%) in optB88-vdW and 4.88 (7.8%) in RPBE. So rev-vdW-DF2 missed our pass mark (the same).", "Against 15 barriers of small molecules on Ru, Rh, Ir and NiAl, derived from measurements (three are those of functionals that match molecular beams, one of them RPBE), the mean absolute error was 0.41 eV (46% of the mean size) in rev-vdW-DF2, 0.50 (55%) in r²SCAN+rVV10, 0.35 (39%) in optB88-vdW and 0.16 (18%) in RPBE. On average rev-vdW-DF2 put the 7 from the gas 0.56 eV (77%) too low, the 5 splittings on the surface 0.29 eV (31%) too low and the 3 recombinations 0.28 eV (22%) too high. In rev-vdW-DF2, 29 differences between them of over 0.2 eV (0.87 on average) were 58% off, and 86% had the right sign. So rev-vdW-DF2 missed our pass mark (0.2 eV and 25%, with differences under 50% off and 85% right in sign). RPBE met it. Trends between faces are barely tested. No measured case had a halogen, a precursor or a large ligand, or was on Mo or a silicide.", "Against 9 binding energies of H, O and small molecules on Ru, Rh and Ir, derived from measurements, the mean absolute error was 0.33 eV (29% of the mean size) in rev-vdW-DF2, 0.49 (43%) in r²SCAN+rVV10, 0.33 (29%) in optB88-vdW and 0.29 (25%) in RPBE. In rev-vdW-DF2, all of them were too strong. RPBE's error is mostly that of NH₃ and two alkanes, which it binds too weakly or not at all. In rev-vdW-DF2, 7 differences between them of over 0.2 eV (0.61 on average) were 25% off, and 100% had the right sign. So rev-vdW-DF2 missed our pass mark (0.2 eV and 25%, with differences under 50% off and 85% right in sign). Trends between faces are barely tested. No measured case had a halogen, a precursor or a large ligand, or was on Mo or a compound."], "this_network": {"fragments": 96, "steps": {"with a saddle": 143, "with no saddle on their lowest proposed path": 3, "with an estimated top": 2, "dropped, since a fragment of theirs falls apart by itself": 1}, "layers": 22}, "how_steps_are_given": "Each functional's list is the reaction energy and the barrier (electronic, in eV), and log10 of the rate constant per second at 200, 300 and 400 °C. All are for the bare face, and count from reactants that lie apart, so crowding changes them. A rate is the constant times each reactant's coverage, and a landing's is for one site at its dose's pressure. The bonds and the prefactor are rev-vdW-DF2's, and the prefactor goes with the electronic barrier at 300 °C. The lists of fastest steps rank only scissions, chosen transfers and desorption, and not additions or most other reverse steps, which may be faster.", "cycle": {"simulation": "rev-vdW-DF2's at 400 °C", "outcome": "no growth of NiSi2, with solid SiO2 favoured", "route": "A closed route for one unit of film, which doesn't run at any useful rate. It's pieced together from the commonest steps in any of that simulation's cycles, with a preference for taking up a co-reactant and for ordinary by-products.", "net": {"reaction": "NiCp(NO)(g) + 2 SiH3N(CH3)2(g) → NiSi2(s) + CpH(g) + 2 CH3NCH2(g) + H2(g) + NH3(g) + H2O(g)", "electronic energy, and free energy at 200, 300 and 400 °C with each gas at 1 bar, in eV": {"rev-vdW-DF2": [-1.66, -3.51, -3.9, -4.3], "r²SCAN+rVV10": [-1.79, -3.64, -4.04, -4.43], "optB88-vdW": [-1.33, -3.18, -3.58, -3.97], "RPBE": [-1.68, -3.53, -3.92, -4.32]}, "agreement": "The functionals agree on the sign at 300 °C, where they differ by up to 0.46 eV, or 12% of its mean size.", "by_other_methods": {"about": "Enthalpy at 298 K, partly from measurement. The gases and the solid's free atoms are in each method, in Gaussians, with rev-vdW-DF2's vibrations. The atoms condense by their elements' measured enthalpies of sublimation (CRC Handbook, 2000), and a compound forms from its elements in rev-vdW-DF2. It has no spin–orbit coupling, whose lowering of a heavy atom would put deposition further downhill. No rate or simulation uses it. Against the tabulated enthalpies of 12 reductions of gaseous halides and oxides by H₂, the mean absolute error was 0.46 eV (20% of the mean size) in ωB97M-V, 0.55 (23%) in ωB97M(2) and 0.35 (15%) in CCSD(T). So ωB97M-V missed our pass mark (0.5 eV and 15%). On the 26 reactions by which the slabs' methods were checked, the mean absolute error was 0.72 eV (21% of the mean size) in ωB97M-V, 0.85 (25%) in ωB97M(2) and 0.32 (9.4%) in CCSD(T). On the 3 that burn ligands, the mean absolute error was 1.68 eV (2.7% of the mean size) in ωB97M-V, 1.68 (2.7%) in ωB97M(2) and 0.32 (2.1%) in CCSD(T) (on the 1 that gave a value). No scored case had Rh or Ir. The double hybrid ωB97M(2) can break down on Ni and Co complexes: it gives 4.0 eV for Ni(CO)4 → Ni + 4 CO, over twice CCSD(T)'s 1.9. No scored case had Co.", "enthalpy_at_25_°C_eV": {"CCSD(T)": -2.01, "ωB97M-V": -3.09, "ωB97M(2)": -1.26}}}, "doses": [{"dose": "NiCp(NO)", "sum": "NiCp(NO)(g) + 2 Si* → NiSi2(s) + 1/2 CpH(g) + 1/2 cyclo[CCHCHCHCH]* + N* + O*", "steps": [{"step": "NiCp(NO)(g) → NiCp(NO)*", "rev-vdW-DF2": [-1.54, 0.0, 3.8, 3.8, 3.7], "r²SCAN+rVV10": [-1.83, 0.0, 3.8, 3.8, 3.7], "optB88-vdW": [-1.71, 0.0, 3.8, 3.8, 3.7], "RPBE": [-0.19, 0.0, 1.1, 0.9, 0.8]}, {"step": "NiCp(NO)* → Ni(Cp)* + NO*", "rev-vdW-DF2": [-0.44, 0.45, 8.6, 9.4, 10.0], "r²SCAN+rVV10": [-0.25, 0.51, 8.0, 9.0, 9.6], "optB88-vdW": [-0.45, 0.55, 7.6, 8.6, 9.3], "RPBE": [-0.32, 0.41, 9.0, 9.8, 10.3], "bonds_at_the_saddle": "Ni–N 2.25 Å", "log10_prefactor": 13.4}, {"step": "Ni(Cp)* → Ni* + (Cp)*", "rev-vdW-DF2": [0.28, 0.51, 7.8, 8.8, 9.4], "r²SCAN+rVV10": [0.31, 0.62, 6.7, 7.8, 8.6], "optB88-vdW": [0.23, 0.49, 8.0, 8.9, 9.5], "RPBE": [0.17, 0.51, 7.9, 8.8, 9.4], "bonds_at_the_saddle": "Ni–C 2.39 Å", "log10_prefactor": 13.2}, {"step": "(Cp)* → cyclo[CCHCHCHCH]* + H*", "times": "1/2", "rev-vdW-DF2": [0.08, 1.33, -0.6, 1.6, 3.2], "r²SCAN+rVV10": [-0.07, 1.25, 0.2, 2.3, 3.7], "optB88-vdW": [0.13, 1.44, -1.8, 0.6, 2.3], "RPBE": [0.25, 1.5, -2.4, 0.1, 1.9], "bonds_at_the_saddle": "C–H 1.75 Å", "log10_prefactor": 13.3}, {"step": "(Cp)* + H* → CpH*", "times": "1/2", "rev-vdW-DF2": [-0.36, 0.89, 3.7, 5.2, 6.3], "r²SCAN+rVV10": [-0.34, 0.99, 2.6, 4.3, 5.6], "optB88-vdW": [-0.31, 0.96, 2.9, 4.6, 5.8], "RPBE": [-0.25, 0.92, 3.3, 4.9, 6.1], "bonds_at_the_saddle": "C–H 1.33 Å", "log10_prefactor": 13.0}, {"step": "CpH* → CpH(g)", "times": "1/2", "rev-vdW-DF2": [1.46, 1.46, 3.5, 6.1, 7.8], "r²SCAN+rVV10": [1.65, 1.65, 1.5, 4.4, 6.4], "optB88-vdW": [1.48, 1.48, 3.3, 5.9, 7.7], "RPBE": [0.45, 0.45, 13.0, 13.1, 13.1], "log10_prefactor": 18.9}, {"step": "NO* → N* + O*", "rev-vdW-DF2": [-1.26, 0.35, 10.1, 10.7, 11.1], "r²SCAN+rVV10": [-1.3, 0.4, 9.6, 10.3, 10.8], "optB88-vdW": [-1.36, 0.35, 10.0, 10.7, 11.1], "RPBE": [-1.35, 0.37, 9.8, 10.5, 11.0], "bonds_at_the_saddle": "N–O 1.80 Å", "log10_prefactor": 13.8}, {"step": "Ni* → Ni(s)", "reaction_energy_eV": {"rev-vdW-DF2": 0.28, "r²SCAN+rVV10": 0.28, "optB88-vdW": 0.23, "RPBE": 0.4}}, {"step": "1/2 Ni(s) + Si* → 1/2 NiSi2(s)", "times": "2", "reaction_energy_eV": {"rev-vdW-DF2": -0.59, "r²SCAN+rVV10": -0.73, "optB88-vdW": -0.47, "RPBE": -0.49}}]}, {"dose": "SiH3N(CH3)2", "sum": "2 SiH3N(CH3)2(g) + 1/2 cyclo[CCHCHCHCH]* + N* + O* → 1/2 CpH(g) + 2 CH3NCH2(g) + H2(g) + NH3(g) + H2O(g) + 2 Si*", "steps": [{"step": "SiH3N(CH3)2(g) → SiH3N(CH3)2*", "times": "2", "rev-vdW-DF2": [-0.93, 0.0, 5.0, 4.9, 4.9], "r²SCAN+rVV10": [-1.06, 0.0, 5.0, 4.9, 4.9], "optB88-vdW": [-0.97, 0.0, 5.0, 4.9, 4.9], "RPBE": [0.16, 0.16, -2.8, -2.2, -1.8]}, {"step": "SiH3N(CH3)2* → SiH2N(CH3)2* + H*", "times": "2", "rev-vdW-DF2": [-0.44, 0.28, 9.4, 9.8, 10.1], "r²SCAN+rVV10": [-0.59, 0.29, 9.2, 9.7, 10.0], "optB88-vdW": [-0.43, 0.33, 8.9, 9.4, 9.7], "RPBE": [-0.47, 0.32, 8.9, 9.4, 9.8], "bonds_at_the_saddle": "Si–H 1.58 Å", "log10_prefactor": 12.2}, {"step": "SiH2N(CH3)2* → N(CH3)2* + SiH2*", "times": "2", "rev-vdW-DF2": [0.02, 0.31, 10.6, 11.1, 11.5], "r²SCAN+rVV10": [0.0, 0.32, 10.5, 11.0, 11.4], "optB88-vdW": [0.05, 0.33, 10.4, 10.9, 11.4], "RPBE": [-0.12, 0.3, 10.7, 11.2, 11.6], "bonds_at_the_saddle": "N–Si 2.97 Å", "log10_prefactor": 13.8}, {"step": "N(CH3)2* → CH3NCH2* + H*", "times": "2", "rev-vdW-DF2": [0.59, 0.97, 3.5, 5.1, 6.2], "r²SCAN+rVV10": [0.58, 1.0, 3.2, 4.8, 6.0], "optB88-vdW": [0.56, 0.99, 3.3, 4.9, 6.0], "RPBE": [0.62, 1.03, 2.8, 4.5, 5.7], "bonds_at_the_saddle": "C–H 1.82 Å", "log10_prefactor": 13.6}, {"step": "CH3NCH2* → CH3NCH2(g)", "times": "2", "rev-vdW-DF2": [1.36, 1.36, 3.8, 6.1, 7.8], "r²SCAN+rVV10": [1.5, 1.5, 2.3, 4.9, 6.7], "optB88-vdW": [1.41, 1.41, 3.2, 5.7, 7.4], "RPBE": [0.59, 0.59, 11.9, 12.9, 13.1], "log10_prefactor": 18.1}, {"step": "SiH2* → SiH* + H*", "times": "2", "rev-vdW-DF2": [-0.1, 0.39, 9.5, 10.1, 10.5], "r²SCAN+rVV10": [-0.14, 0.42, 9.1, 9.8, 10.3], "optB88-vdW": [-0.12, 0.42, 9.2, 9.9, 10.3], "RPBE": [-0.13, 0.37, 9.7, 10.3, 10.7], "bonds_at_the_saddle": "Si–H 1.98 Å", "log10_prefactor": 13.5}, {"step": "SiH* → Si* + H*", "times": "2", "note": "Its lowest proposed path only rose, with no saddle, so the barrier is a lower bound for that path.", "rev-vdW-DF2": [-0.28, 0.14, 11.8, 12.0, 12.2], "r²SCAN+rVV10": [-0.3, 0.19, 11.3, 11.6, 11.8], "optB88-vdW": [-0.32, 0.14, 11.8, 12.0, 12.2], "RPBE": [-0.33, 0.14, 11.8, 12.0, 12.1], "log10_prefactor": 13.2}, {"step": "cyclo[CCHCHCHCH]* + H* → (Cp)*", "times": "1/2", "rev-vdW-DF2": [-0.08, 1.25, 0.3, 2.6, 4.2], "r²SCAN+rVV10": [0.07, 1.33, -0.5, 1.9, 3.6], "optB88-vdW": [-0.13, 1.31, -0.4, 2.0, 3.7], "RPBE": [-0.25, 1.25, 0.3, 2.5, 4.2], "bonds_at_the_saddle": "C–H 1.75 Å", "log10_prefactor": 13.6}, {"step": "(Cp)* + H* → CpH*", "times": "1/2", "values": "as above"}, {"step": "CpH* → CpH(g)", "times": "1/2", "values": "as above"}, {"step": "2 H* → H2*", "rev-vdW-DF2": [0.52, 1.32, 0.0, 2.3, 3.9], "r²SCAN+rVV10": [0.79, 1.58, -2.8, 0.0, 1.9], "optB88-vdW": [0.54, 1.36, -0.5, 1.9, 3.5], "RPBE": [0.45, 1.36, -0.5, 1.9, 3.5], "bonds_at_the_saddle": "H–H 1.08 Å", "log10_prefactor": 13.9}, {"step": "H2* → H2(g)", "rev-vdW-DF2": [0.05, 0.05, 11.3, 11.2, 11.1], "r²SCAN+rVV10": [0.04, 0.04, 11.4, 11.3, 11.2], "optB88-vdW": [0.06, 0.06, 11.1, 11.1, 11.0], "RPBE": [-0.02, 0.0, 12.0, 11.8, 11.6], "log10_prefactor": 11.6}, {"step": "H* + O* → OH*", "times": "4", "rev-vdW-DF2": [-0.78, 0.72, 5.7, 6.9, 7.8], "r²SCAN+rVV10": [-0.86, 0.81, 4.8, 6.1, 7.1], "optB88-vdW": [-0.68, 0.81, 4.7, 6.1, 7.1], "RPBE": [-0.75, 0.88, 4.0, 5.5, 6.6], "bonds_at_the_saddle": "O–H 1.48 Å", "log10_prefactor": 13.3}, {"step": "OH* + N* → NH* + O*", "rev-vdW-DF2": [0.07, 0.07, 11.8, 12.0, 12.2], "r²SCAN+rVV10": [0.1, 0.1, 11.4, 11.7, 11.9], "optB88-vdW": [0.07, 0.07, 11.7, 12.0, 12.1], "RPBE": [0.09, 0.09, 11.6, 11.8, 12.0], "bonds_at_the_saddle": "N–H 1.28 Å, H–O 1.25 Å", "log10_prefactor": 12.6}, {"step": "NH* + OH* → NH2* + O*", "rev-vdW-DF2": [-0.09, 0.15, 11.4, 11.5, 11.6], "r²SCAN+rVV10": [-0.2, 0.05, 12.5, 12.4, 12.3], "optB88-vdW": [-0.12, 0.2, 10.9, 11.1, 11.2], "RPBE": [-0.26, 0.21, 10.8, 11.0, 11.1], "bonds_at_the_saddle": "N–H 1.29 Å, H–O 1.24 Å", "log10_prefactor": 12.8}, {"step": "NH2* + OH* → NH3* + O*", "note": "Its lowest proposed path had no saddle. Any further barrier is the height of a pose on that path over the lowest one.", "rev-vdW-DF2": [1.05, 1.05, 0.9, 3.0, 4.5], "r²SCAN+rVV10": [1.22, 1.22, -0.9, 1.5, 3.3], "optB88-vdW": [1.05, 1.05, 0.9, 3.1, 4.6], "RPBE": [1.02, 1.02, 1.2, 3.3, 4.8], "log10_prefactor": 12.3}, {"step": "NH3* → NH3(g)", "rev-vdW-DF2": [0.78, 0.78, 8.1, 9.3, 10.1], "r²SCAN+rVV10": [0.95, 0.95, 6.2, 7.7, 8.8], "optB88-vdW": [0.75, 0.75, 8.3, 9.5, 10.3], "RPBE": [0.38, 0.38, 12.3, 12.8, 13.1], "log10_prefactor": 16.1}, {"step": "OH* + H* → H2O*", "rev-vdW-DF2": [1.16, 1.65, -4.2, -1.2, 0.8], "r²SCAN+rVV10": [1.35, 1.85, -6.3, -3.0, -0.6], "optB88-vdW": [1.26, 1.77, -5.5, -2.4, -0.1], "RPBE": [1.13, 1.73, -5.1, -2.0, 0.2], "bonds_at_the_saddle": "O–H 1.32 Å", "log10_prefactor": 13.2}, {"step": "H2O* → H2O(g)", "rev-vdW-DF2": [0.26, 0.26, 12.7, 13.0, 13.1], "r²SCAN+rVV10": [0.35, 0.35, 11.8, 12.2, 12.5], "optB88-vdW": [0.25, 0.25, 12.9, 13.1, 13.1], "RPBE": [-0.05, 0.0, 13.0, 13.1, 13.1], "log10_prefactor": 15.3}]}]}, "competing_reactions": {"fastest_steps_of_each_reactant_and_ligand": {"NiCp(NO)*": [{"step": "NiCp(NO)* → Ni(NO)* + (Cp)*", "rev-vdW-DF2": [0.02, 0.23, 10.9, 11.3, 11.6], "r²SCAN+rVV10": [0.13, 0.38, 9.4, 10.1, 10.6], "optB88-vdW": [0.14, 0.29, 10.4, 10.9, 11.3], "RPBE": [-0.3, 0.17, 11.6, 11.9, 12.1], "bonds_at_the_saddle": "Ni–C 2.22 Å", "log10_prefactor": 13.4}, {"step": "NiCp(NO)* → Ni(Cp)* + NO*", "values": "as above"}, {"step": "NiCp(NO)* → NiCp(NO)(g)", "rev-vdW-DF2": [1.54, 1.54, 1.3, 4.1, 6.0], "r²SCAN+rVV10": [1.83, 1.83, -1.8, 1.5, 3.8], "optB88-vdW": [1.71, 1.71, -0.5, 2.6, 4.7], "RPBE": [0.19, 0.19, 13.0, 13.1, 13.1], "log10_prefactor": 17.7}], "SiH3N(CH3)2*": [{"step": "SiH3N(CH3)2* → SiH3N(CH3)2(g)", "rev-vdW-DF2": [0.93, 0.93, 9.1, 10.6, 11.6], "r²SCAN+rVV10": [1.06, 1.06, 7.8, 9.5, 10.7], "optB88-vdW": [0.97, 0.97, 8.7, 10.3, 11.4], "RPBE": [-0.16, 0.0, 13.0, 13.1, 13.1], "log10_prefactor": 18.8}, {"step": "SiH3N(CH3)2* → SiH2N(CH3)2* + H*", "values": "as above"}, {"step": "SiH3N(CH3)2* → N(CH3)2* + SiH3*", "note": "Its top isn't a converged saddle, but is held where a learned potential's was.", "rev-vdW-DF2": [-0.47, 0.41, 9.1, 9.7, 10.1], "r²SCAN+rVV10": [-0.55, 0.43, 8.9, 9.5, 10.0], "optB88-vdW": [-0.5, 0.45, 8.7, 9.4, 9.8], "RPBE": [-0.7, 0.4, 9.2, 9.8, 10.2], "log10_prefactor": 13.3}], "(Cp)*": [{"step": "(Cp)* → cyclo[CCHCHCHCH]* + H*", "values": "as above"}, {"step": "(Cp)* → CHCHCHCHCH*", "rev-vdW-DF2": [0.44, 1.66, -4.8, -1.9, 0.2], "r²SCAN+rVV10": [0.29, 1.63, -4.4, -1.5, 0.5], "optB88-vdW": [0.39, 1.69, -5.1, -2.1, 0.0], "RPBE": [0.52, 1.88, -7.1, -3.8, -1.4], "bonds_at_the_saddle": "C–C 2.45 Å", "log10_prefactor": 12.8}], "NO*": [{"step": "NO* → N* + O*", "values": "as above"}, {"step": "NO* → NO(g)", "rev-vdW-DF2": [1.63, 1.63, 0.4, 3.3, 5.4], "r²SCAN+rVV10": [1.42, 1.42, 2.7, 5.2, 7.0], "optB88-vdW": [1.77, 1.77, -1.0, 2.2, 4.4], "RPBE": [0.96, 0.96, 7.6, 9.3, 10.4], "log10_prefactor": 17.7}]}, "the_precursor_alone": {"about": "One dose and purge of the precursor on the clean face at 400 °C, in rev-vdW-DF2's simulation.", "gases_given_off_less_taken_up_per_nm2": {"NiCp(NO)(g)": -3.6, "CpH(g)": 1.2, "NH3(g)": 0.0075}, "left_on_each_nm2": {"O*": 3.6, "N*": 3.6, "cyclo[CH(Si)CHCHCHCH]*": 1.3, "cyclo[CCHCHCHCH]*": 1.2, "Si*": 0.092}, "one_of_its_routes": "NiSi2(s) + NiCp(NO)(g) → 2 NiSi(s) + 1/2 CpH(g) + 1/2 cyclo[CCHCHCHCH]* + N* + O*", "steps": [{"step": "NiCp(NO)(g) → NiCp(NO)*", "values": "as above"}, {"step": "NiCp(NO)* → Ni(Cp)* + NO*", "values": "as above"}, {"step": "Ni(Cp)* → Ni* + (Cp)*", "values": "as above"}, {"step": "(Cp)* → cyclo[CCHCHCHCH]* + H*", "times": "1/2", "values": "as above"}, {"step": "(Cp)* + H* → CpH*", "times": "1/2", "values": "as above"}, {"step": "CpH* → CpH(g)", "times": "1/2", "values": "as above"}, {"step": "NO* → N* + O*", "values": "as above"}, {"step": "Ni* → Ni(s)", "values": "as above"}, {"step": "NiSi2(s) → NiSi(s) + Si*", "times": "2", "reaction_energy_eV": {"rev-vdW-DF2": 0.1, "r²SCAN+rVV10": 0.3, "optB88-vdW": -0.01, "RPBE": 0.04}}, {"step": "1/2 Ni(s) + Si* → 1/2 NiSi2(s)", "times": "2", "values": "as above"}]}, "by_thermodynamics": {"about": "Each reactant's most favourable overall reaction by itself or with the film, whatever its rate, among the calculated solids and this network's gases, by rev-vdW-DF2's free energy at 300 °C.", "NiCp(NO)": {"reaction": "29/4 NiSi2(s) + NiCp(NO)(g) → 1/4 Si3N4(s) + 33/4 NiSi(s) + 1/2 SiO2(s) + 5 SiC(s) + 5/2 H2(g)", "electronic energy, and free energy at 200, 300 and 400 °C with each gas at 1 bar, in eV": {"rev-vdW-DF2": [-11.01, -11.57, -11.58, -11.6], "r²SCAN+rVV10": [-11.42, -11.98, -11.99, -12.01], "optB88-vdW": [-11.86, -12.43, -12.44, -12.45], "RPBE": [-8.03, -8.59, -8.6, -8.62]}, "agreement": "The functionals agree on the sign at 300 °C, where they differ by up to 3.84 eV, or 34% of its mean size."}, "SiH3N(CH3)2": {"reaction": "7/4 NiSi2(s) + SiH3N(CH3)2(g) → 1/4 Si3N4(s) + 7/4 NiSi(s) + 2 SiC(s) + 9/2 H2(g)", "electronic energy, and free energy at 200, 300 and 400 °C with each gas at 1 bar, in eV": {"rev-vdW-DF2": [-2.16, -4.37, -4.69, -5.01], "r²SCAN+rVV10": [-2.15, -4.36, -4.67, -5.0], "optB88-vdW": [-2.39, -4.6, -4.91, -5.24], "RPBE": [-0.97, -3.18, -3.5, -3.82]}, "agreement": "The functionals agree on the sign at 300 °C, where they differ by up to 1.41 eV, or 32% of its mean size."}}, "decomposition_in_the_gas": {"method": "Single points in Gaussian bases in our DFT code, on PBE0-D3(BJ) structures, for the single steps that a search with the learned potential OrbMol-v2 found likeliest. Saddles have transition-state theory's rates, and bonds that break without one a ceiling, from rejoining at every collision. The rates are for 10 Pa of the vapour in 100 Pa of N2, and are forward ones alone, so less is lost where the products rejoin. Surfaces, chains and routes of several steps aren't counted, and can be far faster. Against 5 measured rates of silanes' and aluminium alkyls' eliminations at high pressure, the rates were off by a mean factor of 18.1 in ωB97M-V, 19.8 in PBE0-D3(BJ) and 86.0 in r²SCAN-D4. As free-energy barriers, in ωB97M-V, 8 differences between them of over 0.2 eV (0.68 on average) were 29% off, and 100% had the right sign. So ωB97M-V missed our pass mark (tenfold, with differences under 50% off and 85% right in sign). No transition metal's rate was checked, nor the slowing at low pressure. These rates aren't in the simulation.", "NiCp(NO)": {"fastest_at_400_°C": "NiCp(NO) → NiCp + NO", "doubts": ["Some of these results are doubtful; see the notes after them."], "log10 of a ceiling on the calculated channels' forward rate per second at 200, 300 and 400 °C": {"ωB97M-V": [-5.5, -1.3, 1.3], "PBE0-D3(BJ)": [-10.2, -5.0, -1.4], "r²SCAN-D4": [-22.2, -14.8, -9.7], "ωB97M(2)": [-17.9, -11.3, -6.7], "CCSD(T)": [-17.3, -10.8, -6.3]}, "notes_on_the_results": {"doubts": ["ωB97M-V's energy of NiCp(NO) → NiCp + NO is 108 kJ/mol below CCSD(T)'s 351 (both electronic), so the main value is unsure."]}}, "SiH3N(CH3)2": {"fastest_at_400_°C": "SiH3N(CH3)2 → SiHN(CH3)2 + H2", "log10 of the calculated channels' forward rate per second at 200, 300 and 400 °C": {"ωB97M-V": [-14.8, -9.8, -6.3], "PBE0-D3(BJ)": [-13.4, -8.7, -5.3], "r²SCAN-D4": [-12.9, -8.3, -4.9], "ωB97M(2)": [-15.8, -10.6, -7.0], "CCSD(T)": [-15.0, -10.0, -6.5]}}}}, "simulated_growth": {"about": "Simulated every 25 °C. Growth is the metal's atoms a nm² in the last cycle, and counts from 0.15. It's unlimited, as in chemical vapour deposition, if it's over 30 or if a dose of the precursor by itself still deposits over a quarter as much after 200 to 1,900 s of it, on the shared steps, which lack any traps or routes that this cycle's add. That deposit may then still be changing, by tenfold or more. What one reactant deposits otherwise is named at about that share, and etching is a net loss of the metal. Such rates assume an endless supply of gas. Self-limited growth needn't be saturated, since the cycle may clear the residues that stop a reactant by itself. A window is where growth is self-limited, the metal's share of the deposit is within 9 at.% of the film's, the precursor doesn't go on depositing with its residues, and no foreign solid is named. One is named only if it's favoured at the end of every dose (in unlimited growth, of the precursor's), among the elements and the incomplete set of compounds, nearly all binary, that were calculated. The face also has to hold over one atom a nm² of each of its foreign elements, even if only in whole ligands, so a solid may be favoured within a window too. Of several, the one that gains most for each of its atoms is named, though another may be more stable. All four functionals put every checked deposition from a halide, a carbonyl or RuO4 too far uphill, by about half of its enthalpy's mean size, so a lack of growth, or etching, may be false even where they agree.", "doubt": "Any metal from the precursor by itself grows at this compound face's rates, though it would soon cover the face, so such growth may be false. The precursor's carbon has no sink in the model's main runs, so any that stays shuts the face, and limits the growth by assumption. A lack of deposition by the precursor alone, or a window's upper end, is therefore no sign that it's stable. In the other limit, if its carbon can also become graphite with no barrier, which may be too easy, the precursor alone still stops up to 650 °C in rev-vdW-DF2. Other residues, or fragments that don't reach bare C, can still shut the face, so that is no sign of stability either. Near or below the simulated amounts of N* and O*, DFT's layers rebuild the face or react, so their saturation is unsure, and a real face may go on reacting.", "rev-vdW-DF2": {"outcomes": {"50 to 125 °C": "no growth of NiSi2, with solid Si3N4 favoured", "150 to 625 °C": "no growth of NiSi2, with solid SiO2 favoured", "650 °C": "no growth of NiSi2, with solid SiO2 favoured; the precursor by itself deposits more if its residues can form Ni3C (which is unstable to its elements at 300 °C, and so stands for an impure film)"}, "°C": [100, 150, 200, 250, 300, 350, 400], "Ni in a cycle": [0, 0, 0, 0, 0, 0, 0], "Si in a cycle": [0, 0, 0, 0, 0, 0, 0], "Ni from the precursor alone, with no sink for its carbon": [0, 0, 0, 0, 0, 0, 0], "Ni from the precursor alone, if its residues can form solids, and its carbon graphite, with no barrier": [0, 0, 0, 0, 0, 0, 0], "earlier_cycles_that_did_grow_where_the_last_doesn't,_if_ten_or_more": {"50 °C": 13}, "C left in broken ligands by its first dose": [14, 14, 16, 18, 14, 13, 12], "at_400_°C_where_the_cycles_give_no_growth": {"left_on_each_nm2": {"Si*": 16, "O*": 11}, "most_limiting_step": "SiH3N(CH3)2* → SiH2N(CH3)2* + H*, in the dose and purge of SiH3N(CH3)2. Its barrier on the bare face is 0.28 eV. Made ten times faster both ways, it raises the growth a few cycles later from 3.5e-05 to 5.7e-05, the most of 14 tried that pile up no residue. Over the last 20 of 200 more cycles the mean growth is 6e-05 with that haste, and 2.4e-05 without."}}, "r²SCAN+rVV10": {"outcomes": {"50 to 175 °C": "no growth of NiSi2, with solid Si3N4 favoured", "200 to 575 °C": "no growth of NiSi2, with solid SiO2 favoured", "600 °C": "no growth of NiSi2, with solid SiC favoured", "625 to 650 °C": "self-limited growth, with solid SiC favoured"}, "°C": [100, 150, 200, 250, 300, 350, 400], "Ni in a cycle": [0, 0, 0, 0, 0, 0, 0], "Si in a cycle": [0, 0, 0, 0, 0, 0.0067, 0.0073], "Ni from the precursor alone, with no sink for its carbon": [0, 0, 0, 0, 0, 0, 0], "Ni from the precursor alone, if its residues can form solids, and its carbon graphite, with no barrier": [0, 0, 0, 0, 0, 0, 0], "still_changing_in_the_last_cycle": "50 and 200 °C", "earlier_cycles_that_did_grow_where_the_last_doesn't,_if_ten_or_more": {"150 °C": 13}, "C left in broken ligands by its first dose": [13, 15, 18, 18, 18, 16, 14], "at_400_°C_where_the_cycles_give_no_growth": {"left_on_each_nm2": {"Si*": 16, "O*": 11}, "most_limiting_step": "(Cp)* + H* → CpH*, in the dose and purge of NiCp(NO). Its barrier on the bare face is 0.99 eV. Made ten times faster both ways, it raises the growth a few cycles later from 0.0036 to 0.01, the most of 17 tried that pile up no residue. Over the last 20 of 200 more cycles the mean growth is 0.0068 with that haste, and 0.0037 without."}}, "optB88-vdW": {"outcomes": {"50 to 175 °C": "no growth of NiSi2, with solid Si3N4 favoured", "200 to 650 °C": "no growth of NiSi2, with solid SiO2 favoured"}, "°C": [100, 150, 200, 250, 300, 350, 400], "Ni in a cycle": [0, 0, 0, 0, 0, 0, 0], "Si in a cycle": [0, 0, 0, 0, 0, 0, 0], "Ni from the precursor alone, with no sink for its carbon": [0, 0, 0, 0, 0, 0, 0], "Ni from the precursor alone, if its residues can form solids, and its carbon graphite, with no barrier": [0, 0, 0, 0, 0, 0, 0], "still_changing_in_the_last_cycle": "200 °C", "C left in broken ligands by its first dose": [14, 14, 14, 16, 18, 14, 13], "at_400_°C_where_the_cycles_give_no_growth": {"left_on_each_nm2": {"Si*": 16, "O*": 11, "N*": 0.081}, "most_limiting_step": "None was found within a few cycles, but making NO* → NO(g) ten times faster both ways helps later. Over the last 20 of 200 more cycles the mean growth is 1.6e-05 with that haste, and 5.8e-06 without. No other step was followed so long."}}, "RPBE": {"outcomes": {"50 to 150 °C": "no growth of NiSi2", "175 to 350 °C": "no growth of NiSi2, with solid Si3N4 favoured", "375 to 650 °C": "no growth of NiSi2, with solid C favoured"}, "°C": [100, 150, 200, 250, 300, 350, 400], "Ni in a cycle": [0, 0, 0, 0, 0, 0.015, 0.0071], "Si in a cycle": [0, 0, 0, 0, 0, 0, 0], "Ni from the precursor alone, with no sink for its carbon": [0, 0, 0, 0, 0, 0.012, 0.005], "Ni from the precursor alone, if its residues can form solids, and its carbon graphite, with no barrier": [0, 0, 0, 0, 0, 0.011, 0], "still_changing_in_the_last_cycle": "350, 400 to 425 and 575 °C", "C left in broken ligands by its first dose": [0, 0, 0.046, 0.91, 2.3, 3.5, 4.4], "at_400_°C_where_the_cycles_give_no_growth": {"left_on_each_nm2": {"O*": 2.1, "N*": 1.9, "cyclo[CCHCHCHCH]*": 1.3, "Ni(cyclo[CCHCHCHCH])*": 1.2}, "most_limiting_step": "The face is still slowly filling with C, of which the doses remove less than they bring."}}, "rev-vdW-DF2, if every adsorbate crowds every other": {"50 to 175 °C": "no growth of NiSi2, with solid Si3N4 favoured", "200 to 325 °C": "no growth of NiSi2, with solid SiO2 favoured", "350 to 500 °C": "no growth of NiSi2, with solid Si3N4 favoured", "525 to 600 °C": "no growth of NiSi2, with solid SiO2 favoured", "625 °C": "no growth of NiSi2", "650 °C": "self-limited growth; the precursor by itself deposits more if its residues can form Ni3C (which is unstable to its elements at 300 °C, and so stands for an impure film)"}}, "one_simulated_cycle": {"about": "Cycle 100 of rev-vdW-DF2's simulation at 400 °C, on each nm². Only the largest amounts are given.", "doses": [{"dose": "NiCp(NO)", "gases_given_off_less_taken_up": {}, "left_after_its_purge": {"Si*": 16, "O*": 11}, "change_in_solids": {}}, {"dose": "SiH3N(CH3)2", "gases_given_off_less_taken_up": {}, "left_after_its_purge": {"Si*": 16, "O*": 11}, "change_in_solids": {}}]}, "simulated_window_up_to_400_°C": {"rev-vdW-DF2": "none", "r²SCAN+rVV10": "none", "optB88-vdW": "none", "RPBE": "none", "agreement": "No functional has one.", "rev-vdW-DF2, if every adsorbate crowds every other": "none"}}